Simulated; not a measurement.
{"formula": "SrAgGa2", "space_group": "Cmcm", "property": "optical response and colour of a metal", "method": {"name": "r²SCAN", "program": "dft", "known_error": "In our tests on 21 metals, its reflectance near 633 nm missed the measured one by 4 percentage points in the median, but by 19 to 28 in copper, TiN and AuAl₂, and in an earlier test by 38 in VN."}, "notes": ["The spectrum is that of independent particles, without local fields or spin–orbit coupling. The free electrons' damping isn't calculated, but taken as 0.1 eV. The transitions between bands are smeared by 0.1 eV, and their lifetimes, which would smooth peaks and dips, are left out.", "A reflectance is a flat surface's at normal incidence, and the colour is that of its mirror reflection in daylight. They and ε are means over polarisations. The film is free-standing and has that mean ε, and the sunlight is AM1.5G. The sphere is far smaller than the wavelength, and a value for a range is a mean over photon energy.", "r²SCAN puts the filled d bands of Ag too high, so any transitions from them begin too low, in a true metal by some tenths of an eV.", "The lowest plasmon is taken as the first energy at which ε₁ rises through zero with an ε₂ under 2, or under 5 if that zero is sharp. The strongest peak of energy loss can lie far higher. Over 8 eV ε₁ often grazes zero, so the plasmon can be many eV wide, and another zero could have counted. Its energy hasn't been tested against measurement."], "structure": {"cell": {"a": 4.743, "b": 10.693, "c": 6.933}, "sites": [["Sr", "4c", 0, 0.1001, 0.25], ["Ag", "4c", 0, 0.8022, 0.25], ["Ga", "8f", 0, 0.3833, 0.0648]], "relaxed_in": "r²SCAN", "starting_structure": "a calculated one from the Alexandria database"}, "values": {"unscreened_plasma_energy_of_free_electrons_eV": 4.21, "least_unscreened_plasma_energy_over_polarisations_eV": 3.96, "polarisation_of_plasmon_and_onset": "along b", "lowest_plasmon_eV": 12.57, "interband_onset_eV": null, "reflectance_percent": {"450 nm": 56, "550 nm": 59, "633 nm": 62, "650 nm": 63}, "permittivity_at_633_nm": {"ε1": -6.8, "ε2": 18}, "interband_ε2": {"0.5 eV": 43, "0.75 eV": 43, "1 eV": 41, "1.25 eV": 29, "1.5 eV": 23, "2 eV": 17, "3 eV": 10, "5 eV": 4.9}, "plasmonic_quality_−ε1/ε2_at_633_nm": 0.38, "colour_CIELAB": {"L*": 81, "a*": 1, "b*": 3, "C*": 3}, "sunlight_absorbed_by_an_opaque_piece_percent": 39, "daylight_through_a_10_nm_film_percent": 27, "width_of_hyperbolic_range_eV": 0.0, "absorption_of_a_small_sphere_in_water_um2_per_um3": {"400 to 700 nm": 19, "700 to 1350 nm": 4.5}, "mean_interband_ε2_from_800_to_2500_nm": 36}, "ground_state": {"method": "r²SCAN", "program": "dft", "energy_above_hull_meV_per_atom": 72, "magnetic_order": "none"}, "notes_on_the_results": {"notes": ["The free electrons' plasma energy is 4.21 eV (4.0 along a, 4.7 along b and 4.0 along c). The plasmon is given for light polarised along b, where the crystal conducts best. With the transitions between bands, the lowest plasmon lies at 12.57 eV, where that polarisation's ε₁ rises through zero and ε₂, with the free electrons' part, is 0.59.", "Up to 8 eV, the mean ε₂ of the transitions between bands has a local peak of 46 at 0.8 eV. For light polarised along b, the ε₂ of the transitions between bands is already over 1 at 0.3 eV, the lowest energy that is looked at, so no onset is given. A clear window, in which it stays under 1 just above the plasmon, is looked for only where the plasmon lies under 5 eV.", "At 633 nm, by axis, ε is 3.4 + 19i along a, −13 + 16i along b and −11 + 18i along c. Depending on the polarisation, it reflects 51% along a, 69% along b and 66% along c, a contrast of 18 points.", "The absorption of a small sphere of it in water has no strong, clear peak between 0.5 and 5 eV, but rises to 108 μm² per μm³ by 5 eV. The sphere's plasmon needs ε₁ near −3.5 and a small ε₂.", "From 0.62 eV to 2.53 eV, ε₁ is negative for one polarisation and positive for another. But to count as hyperbolic it has to be larger in size than ε₂ in both, and no such range is 0.05 eV wide. Within that stretch it comes nearest at 1.40 eV, where ε is 9.2 + 15i along a, −18 + 29i along b and −11 + 31i along c."]}, "run_times": {"this_property": ["r²SCAN single point with independent-particle optics (8 atoms, 320 k-points, 80-point k-mesh for the optics, 116 bands, k·p interpolation between the k-points): 73 s on 4 vCPUs (AMD EPYC)."]}}